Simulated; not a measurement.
{"formula": "SmYbSe3", "space_group": "Cmcm", "property": "electric field gradients and quadrupole couplings", "method": {"name": "r²SCAN+rVV10", "program": "our DFT code", "known_error": "In our tests on 74 crystals, none a known magnet or with a U, 83 quadrupole couplings lay typically 10% from the measured ones, but small ones can be far off, and in four salts with nearly degenerate d orbitals Fe's Mössbauer splittings were mostly 1.6 to 3 times too large."}, "notes": ["The gradients are for atoms at rest. Vzz is the tensor's principal value of largest size. A site's number counts its element's sites in the structure's order.", "Spin–orbit coupling is left out, which can move the gradients at and beside Yb. In our tests it moved some heavy elements' by next to nothing, and Bi's in Bi₂Se₃ by over half.", "The gradients are those of the magnetic state, whose order, uneven filling of the orbitals or slight distortion can give a site a gradient or an asymmetry that the structure's symmetry forbids. Where it makes a site's atoms differ, the largest is given.", "In our tests on five metals of lanthanides with 4f in the core, each relaxed in both codes, our DFT code's and VASP's gradients at atoms other than the lanthanide and Pt differed by up to a quarter, and small ones and their asymmetries by more.", "The remaining notes are on the crystal's structure and ground state.", "Sm is calculated as trivalent, with its 4f electrons held in the core, so their moment and levels are left out. Its PAW file is pslibrary's, regenerated with an added f projector that was set by agreement with VASP.", "r²SCAN binds trivalent Yb too weakly, by about 0.6 eV for each Yb atom beyond its usual error, and divalent YbCl₂ by 0.4, in our tests against measurement. It also puts Yb's filled 4f levels too high, which narrows the gap of a compound of divalent Yb or closes it.", "The ground state's values with spin–orbit coupling are our DFT code's without it, plus the changes that VASP finds in r²SCAN, since our DFT code can't add it with our PAW files that hold 4f electrons in the core.", "r²SCAN+rVV10 can give a metal moments that are too large, or that the real one lacks, and can choose the wrong order."], "caution": "Some of these results are doubtful; see the notes after them.", "structure": {"cell": {"a": 3.988, "b": 13.066, "c": 9.853}, "sites": [["Sm", "4c", 0, 0.251, 0.25], ["Yb", "4a", 0, 0, 0], ["Se", "4c", 0, 0.9097, 0.25], ["Se", "8f", 0, 0.3541, 0.5676]], "relaxed_in": "r²SCAN+rVV10", "starting_structure": "a measured one from the Crystallography Open Database"}, "values": {"sites": {"Sm": {"Vzz_1e21_V_per_m2": null}, "Yb": {"Vzz_1e21_V_per_m2": null}, "Se1": {"Vzz_1e21_V_per_m2": -3.15, "asymmetry": 0.83, "Vzz_axis": "along a"}, "Se2": {"Vzz_1e21_V_per_m2": 3.27, "asymmetry": 0.1, "Vzz_axis": "at 85° to its shortest bond (to Yb)"}}}, "ground_state": {"method": "r²SCAN+rVV10", "program": "our DFT code", "energy_above_hull_meV_per_atom": 41, "magnetic_order_without_the_4f_moments_of_Sm": "antiferromagnetic"}, "notes_on_the_results": {"notes": ["In 10²¹ V/m², Vzz comes out as −9.37 (asymmetry 0.79) at Sm. That isn't given as a value, since the 4f electrons are frozen as a round shell, which leaves out their own gradient.", "In 10²¹ V/m², Vzz comes out as +5.08 (asymmetry 0.10) at Yb. That isn't given as a value, since the f shell may be partly filled, and this calculation can't be relied on for which of its orbitals are filled.", "By Löwdin's projections, Se1's p orbital along the axis of Vzz holds 1.55 electrons, and the two across it 1.54 each on average; Se2's p orbital along the axis of Vzz holds 1.53 electrons, and the two across it 1.56 each on average. These counts move charge from anions to cations, so they compare only between sites with like neighbours, and to about 0.03 electron. In our tests an imbalance of under 0.2 electron followed the gradient poorly.", "Where the asymmetry is near 1, Vzz's sign and axis say little.", "The remaining notes are on the crystal's structure and ground state.", "One compound that might be among its lowest competing phases, Sm₄Yb₁₁Se₂₂ (from the Materials Project, space group C2/m, with 37 atoms in its primitive cell), went uncalculated, so the energy above the hull may be too low.", "With an open 4f shell on Yb, the crystal may really have a gap: in our tests r²SCAN left none in NaYbS₂, to which HSE06 gave 2.2 eV.", "Spin–orbit coupling takes the ground state's density of states at the Fermi level from 0.33 to 0.49 per eV per atom."]}, "run_times": {"this_property": ["Our DFT code, r²SCAN+rVV10 single point with electric field gradients, 2 runs (20 atoms, spin-polarised): 4.7 min (180 k-points) and 7.8 min (400 k-points) on 16 vCPUs (AMD EPYC).", "Our DFT code, r²SCAN+rVV10 single point (20 atoms, 240 k-points, spin-polarised): 6.6 min on 16 vCPUs (AMD EPYC).", "Together these used 5.1 vCPU-hours."]}}